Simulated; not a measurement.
{"formula": "BaEu2Ti2O7", "space_group": "I4/mmm", "property": "refractive index and optical absorption", "method": {"name": "r²SCAN by independent particles, moved to HSE06's gap, without excitons, local fields, phonons or spin–orbit coupling", "program": "dft", "known_error": "We have no test on magnets, and in our tests on 54 other crystals with direct gaps over 1.2 eV, it missed the refractive index measured below the gap by 3% on average."}, "notes": ["The onsets share the error of HSE06's gap. In our tests on three rock-salt chalcogenides of divalent europium, HSE06's gap was 1 to 1.5 eV narrower than the measured one, and we have no test on its other compounds.", "The remaining notes are on the crystal's structure and ground state.", "r²SCAN can make the volume of a compound of divalent Eu 5% too small.", "r²SCAN puts europium's filled 4f states too high, so the real gap may be much wider than r²SCAN's.", "r²SCAN can choose the wrong magnetic order, or give one to a crystal that really has none."], "caution": "Some of these results are doubtful; see the notes after them.", "structure": {"cell": {"a": 3.946, "c": 20.202}, "sites": [["Ba", "2a", 0, 0, 0], ["Eu", "4e", 0, 0, 0.1841], ["Ti", "4e", 0, 0, 0.3985], ["O", "2b", 0, 0, 0.5], ["O", "4e", 0, 0, 0.3015], ["O", "8g", 0, 0.5, 0.1026]], "relaxed_in": "r²SCAN", "starting_structure": "a calculated one, made by putting other elements into a structure from the Materials Project or the Crystallography Open Database and relaxing it with the learned potential PET-OMat"}, "values": {"refractive_index_at_long_wavelengths": 3.6, "electronic_permittivity": 13.0, "refractive_index_at_589_nm": 1.45, "refractive_index_at_589_nm_by_polarisation": {"across c": 1.26, "along c": 1.81}, "birefringence_at_long_wavelengths": 0.629, "birefringence_at_589_nm": 0.581, "abbe_number": null, "onset_of_direct_absorption_at_1_per_μm_eV": 0.78, "onset_above_band_gap_eV": 0.23, "onset_of_direct_absorption_at_10_per_μm_eV": 0.86, "direct_absorption_at_589_nm_per_μm": 13, "efficiency_of_an_ideal_solar_cell_0.5_μm_thick_by_direct_absorption_percent": 14.4}, "ground_state": {"method": "r²SCAN", "program": "dft", "energy_above_hull_meV_per_atom": 0, "magnetic_order": "antiferromagnetic"}, "notes_on_the_results": {"notes": ["Every transition is moved up by 0.56 eV, which makes the least direct gap 0.73 eV, as in HSE06. The band gap in HSE06 is 0.55 eV, and without phonons nothing is absorbed between the two.", "The transition across r²SCAN's least direct gap is forbidden or nearly so: its Kane energy 2|p|²/m is under 0.01 eV. No transition at that point up to 3.0 eV higher has a mean Kane energy of 1 eV.", "The polarisations' onsets lie close together: their spread, from where one reaches 1 per μm to where all do, is 0.04 eV.", "Up to 8 eV, the mean ε₂, smoothed by 0.1 eV, has peaks of 27 at 1.0 eV and 5.6 at 5.7 eV.", "Light of 589 nm lies above the direct gap, so the index there is the real part of a complex one, which we haven't tested and which can change fast with the wavelength. The mean index rises by 0.3110 from 656 to 486 nm, for an Abbe number of 1.5, which doesn't count, since the crystal absorbs at or near those wavelengths.", "Sunlight (AM1.5G) offers 65.0 mA/cm² above the band gap of 0.55 eV, of which a film 500 nm thick on a mirror, with no reflection at its front, absorbs 55.7 by direct transitions. With only the radiative loss of a perfect absorber with that gap, a film's efficiency would be 14.4%. That is as uncertain as the absorption near the edge.", "The shift exceeds the gap that it corrects, so the strength of the absorption near the edge is uncertain. Where that absorption is strong, the index is uncertain too, even at long wavelengths. In a magnet one shift for all transitions is crude, and those within an ion's own shell, which colour many such crystals, are missing. r²SCAN misplaces the f levels of Eu, so the transitions from or to them are unreliable.", "The order of its spins splits polarisations that the given structure makes alike, so the spread of the onsets is unsure, and the birefringence may owe something to that order."]}, "run_times": {"this_property": ["HSE06 single point with band energies, 3 runs (24 atoms, 20 k-points, bands at 4 k-points, spin-polarised): 31 s to 1.9 min each on 16 vCPUs, summing to 4.1 min.", "PBEsol+U single point, 2 runs (24 atoms, 15 k-points, spin-polarised): 9 to 19 s each on 4 vCPUs (Intel Xeon).", "PBEsol+U search for the lowest filling of the orbitals (24 atoms, 15 k-points, spin-polarised, light settings): 28 s on 4 vCPUs (Intel Xeon).", "r²SCAN single point with independent-particle optics (24 atoms, 400 k-points, 100-point k-mesh for the optics, 257 bands, k·p interpolation between the k-points, spin-polarised): 3.0 min on 16 vCPUs (Intel Xeon).", "r²SCAN single point with independent-particle optics (24 atoms, 400 k-points, 1 k-point for the optics, 106 empty bands, spin-polarised): 94 s on 16 vCPUs (AMD EPYC).", "Together these used 2.4 vCPU-hours."]}}